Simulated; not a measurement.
{"formula": "TlCa2AcSe4", "space_group": "P2/m", "property": "relaxed structure and formation energy", "method": {"name": "r²SCAN+rVV10", "program": "our DFT code", "known_error": "On compounds with a large volume per atom in our tests, it missed measured formation enthalpies by 0.06 eV per atom and volumes by 1.7% on average."}, "notes": ["A learned potential took the relaxation's first steps, and DFT finished it. No distortion of lower symmetry was looked for, except any that an order of spins or orbitals brings, so the crystal may be unstable against one.", "The values with spin–orbit coupling rest on a further run, with no atom moved. All the others leave it out. In our tests on six compounds, our DFT code and VASP differed by 0.01 eV per atom on average in the coupling's effect on the formation energy.", "The hull is built from a list of measured and predicted phases of these elements, in the same method. Most of those were relaxed by a learned potential and then loosely by DFT, which in a few left the potential's cell as it was.", "Without spin–orbit coupling, which lowers free atoms of Tl, Pb, Bi and Po, the cohesive energy is too high.", "A label such as Ca1 counts that element's sites, in the structure's order.", "The formation energy is relative to hcp Tl, fcc Ca, fcc Ac and trigonal Se.", "Our list of phases has no other structure of this formula, so none was compared.", "Actinium has no stable isotope, so this crystal is radioactive.", "Without spin–orbit coupling, a narrow gap in r²SCAN+rVV10 of a compound of Sb, Te, Hg or Tl can be too wide as well as too narrow."], "structure": {"cell": {"a": 7.484, "b": 4.36, "c": 7.571, "beta": 108.57}, "sites": [["Tl", "1a", 0, 0, 0], ["Ca", "1f", 0, 0.5, 0.5], ["Ca", "1g", 0.5, 0, 0.5], ["Ac", "1e", 0.5, 0.5, 0], ["Se", "2m", 0.253, 0, 0.7338], ["Se", "2n", 0.2692, 0.5, 0.2754]], "relaxed_in": "r²SCAN+rVV10", "before_relaxation": {"source": "a calculated one from the Alexandria database", "space_group": "P2/m", "cell": {"a": 7.579, "b": 4.401, "c": 7.604, "beta": 108.52}, "sites": [["Tl", "1a", 0, 0, 0], ["Ca", "1f", 0, 0.5, 0.5], ["Ca", "1g", 0.5, 0, 0.5], ["Ac", "1e", 0.5, 0.5, 0], ["Se", "2m", 0.2548, 0, 0.7355], ["Se", "2n", 0.2708, 0.5, 0.2749]]}}, "values": {"formation_energy_eV_per_atom": -1.93, "energy_above_hull_meV_per_atom": 73, "cohesive_energy_eV_per_atom": 4.61, "band_gap_eV": 0.91, "gap_is_direct": false, "least_direct_gap_eV": 1.57, "density_g_per_cm3": 5.87, "volume_Å3_per_atom": 29.27, "magnetic_order": "none", "formation_energy_with_spin_orbit_eV_per_atom": -1.912, "band_gap_with_spin_orbit_eV": 0.9, "least_direct_gap_with_spin_orbit_eV": 1.56, "dimensions_of_bonding": 3, "is_polar": false, "nearest_neighbours_Å": {"Ca–Se": 2.94, "Ac–Se": 3.1, "Tl–Se": 3.17}, "neighbours": {"Tl": "6 Se (2 at 3.17 and 4 at 3.24 Å) [TlSe₆ octahedron, angles 85 to 95°]", "Ca1": "6 Se (2 at 3.02 and 4 at 3.06 Å) [CaSe₆ octahedron, angles 86 to 94°]", "Ca2": "6 Se (2 at 2.94 and 4 at 2.96 Å) [CaSe₆ octahedron, angles 85 to 95°]", "Ac": "6 Se (2 at 3.10 and 4 at 3.14 Å) [AcSe₆ octahedron, angles 85 to 95°]", "Se1": "3 Ca (1 at 2.94 and 2 at 3.06 Å), 2 Ac at 3.14 Å and 1 Tl at 3.17 Å", "Se2": "3 Ca (2 at 2.96 and 1 at 3.02 Å), 1 Ac at 3.10 Å and 2 Tl at 3.24 Å"}, "lowest_mixture_of_other_formulas": [{"formula": "CaSe", "space_group": "Fm-3m", "share_of_atoms": 0.5, "formation_energy_eV_per_atom": -2.337, "structure_is_from": "the Materials Project"}, {"formula": "TlAc5Se8", "space_group": "I-4", "share_of_atoms": 0.35, "formation_energy_eV_per_atom": -2.203, "structure_is_by_analogy": true}, {"formula": "Tl2Se", "space_group": "P3", "share_of_atoms": 0.15, "formation_energy_eV_per_atom": -0.424, "structure_is_by_analogy": true}], "energy_above_that_mixture_meV_per_atom": 73}, "notes_on_the_results": {"notes": ["Through its 6 Se, Tl shares edges with 2 Tl, 6 Ca and 4 Ac, and corners with 6 Ca. Through its 6 Se, Ca1 shares edges with 4 Tl, 6 Ca and 2 Ac, and corners with 6 Ac. Through its 6 Se, Ca2 shares edges with 2 Tl, 6 Ca and 4 Ac, and corners with 6 Tl. Through its 6 Se, Ac shares edges with 4 Tl, 6 Ca and 2 Ac, and corners with 6 Ca.", "No moments survive from a start with parallel spins.", "The band gap is indirect, from the zone-boundary point k = (0.5, 0, 0) to Γ. The least direct gap lies at a point near k = (0.56, 0, −0.41). Here k is in the reciprocal axes of the conventional cell."]}, "run_times": {"relaxation_and_ground_state": ["The learned potential PET-MAD, first guess at the structure, which DFT may not use (8 atoms): 13 s on 4 vCPUs (Intel Xeon).", "Our DFT code, r²SCAN+rVV10 single point, 2 runs (8 atoms): 33 s (54 k-points) and 82 s (48 k-points, spin-polarised) on 4 vCPUs (Intel Xeon).", "Our DFT code, r²SCAN+rVV10 single point (8 atoms, 256 k-points): 25 s on 16 vCPUs (Intel Xeon).", "Our DFT code, r²SCAN+rVV10 relaxation, 2 runs (8 atoms): 36 s (168 k-points, 2 steps) and 84 s (80 k-points, 8 steps) on 16 vCPUs (Intel Xeon).", "Our DFT code, r²SCAN+rVV10 single point with band energies, 2 runs (8 atoms, 96 k-points): 15 s (bands at 72 k-points) and 19 s (bands at 144 k-points) on 16 vCPUs (Intel Xeon).", "Our DFT code, r²SCAN+rVV10 single point with band energies (8 atoms, 96 k-points, bands at 20 k-points): 57 s on 4 vCPUs (Intel Xeon).", "Our DFT code, r²SCAN+rVV10+SOC single point with band energies (8 atoms, 54 k-points, bands at 13 k-points): 52 s on 16 vCPUs (Intel Xeon).", "Together these used 74 vCPU-minutes."]}}